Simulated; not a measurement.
{"formula": "ErMoO4F", "space_group": "P2_1/c", "property": "point defect", "of": {"defect": "O on F's site"}, "method": {"name": "HSE06 supercell at one k-point, with the atoms held where r²SCAN left them after a search in PBEsol, and corrected for its size", "program": "VASP 6.6.1, with our DFT code for the band gap and the permittivities, and pydefect 0.10.1 for the correction"}, "notes": ["Charges from +3 to −1 were calculated, in a supercell of 84 atoms whose images lie 9.8 Å apart. There, at one mean-value k-point, away from Γ, VASP relaxed 16 defect structures with PBEsol, and then, with r²SCAN, the best at each charge that the defect held. A relaxation stops, often at its first step in the second functional, once it is predicted to gain under 4 meV more in the first or 8 meV in the second, and that gain is counted. One that runs out of steps may have up to 50 meV left. The size correction (after Kumagai and Oba) uses a static permittivity of 8.9 to 11.6 by axis.", "Only the nearest neighbours are listed, so longer bonds may be left out.", "The remaining notes are on the crystal's structure and ground state.", "Er is calculated as trivalent, with its 4f electrons held in the core, so their moment and levels are left out. Its PAW file is pslibrary's, regenerated with an added f projector that was set by agreement with VASP.", "The gap in r²SCAN is usually too narrow, but the 4f levels that are left out, above all Pr's and Tb's, can really lie inside a wide gap, and make the real one narrower still."], "caution": "Some of these results are doubtful; see the notes after them.", "values": {"host_band_gap_eV": 5.24, "stable_charges": [3, 2, 1, 0, -1], "transition_levels": [{"charges": "+3/+2", "above_valence_band_eV": 0.27, "below_conduction_band_eV": 4.97}, {"charges": "+2/+1", "above_valence_band_eV": 1.26, "below_conduction_band_eV": 3.98}, {"charges": "+1/0", "above_valence_band_eV": 1.81, "below_conduction_band_eV": 3.43}, {"charges": "0/-1", "above_valence_band_eV": 2.26, "below_conduction_band_eV": 2.97}]}, "structure": {"cell": {"a": 5.161, "b": 12.183, "c": 6.587, "beta": 113.22}, "sites": [["Er", "4e", 0.1388, 0.0506, 0.3006], ["Mo", "4e", 0.4221, 0.1437, 0.871], ["O", "4e", 0.1905, 0.0651, 0.9625], ["O", "4e", 0.2602, 0.6536, 0.4039], ["O", "4e", 0.3081, 0.2219, 0.2945], ["O", "4e", 0.4976, 0.069, 0.6628], ["F", "4e", 0.0427, 0.5984, 0.9623]], "relaxed_in": "r²SCAN", "starting_structure": "a calculated one from the Materials Project"}, "ground_state": {"method": "r²SCAN", "program": "our DFT code", "energy_above_hull_meV_per_atom": 0, "magnetic_order_without_4f_moments": "none"}, "notes_on_the_results": {"notes": ["VASP then ran HSE06 on five of the defect's structures and on the perfect cell, with the atoms held. Those are the states that were stable in r²SCAN or might become so, and the hybrid hasn't tested any other charge. The valence-band top is the perfect cell's highest level, moved by r²SCAN's step from its k-point to the true top, and the gap of 5.2 eV is HSE06's by our DFT code. The 4f electrons of Er are held in the core, so any band edge, level or trapping that they would bring is left out.", "As the Fermi level rises through the gap, the defect's charge goes from +3 to +2, then +1, then 0, then −1. (+3/+2) lies 0.27 eV above the valence-band top and 4.97 eV below the conduction-band bottom. (+2/+1) lies 1.26 eV above the valence-band top and 3.98 eV below the conduction-band bottom. (+1/0) lies 1.81 eV above the valence-band top and 3.43 eV below the conduction-band bottom. (0/−1) lies 2.26 eV above the valence-band top and 2.97 eV below the conduction-band bottom.", "Counting from the valence-band top, the study from r²SCAN's energies, in the same gap, has (+3/+2) at 0.39 eV; (+2/+1) at 1.16 eV; (+1/0) at 1.59 eV; (0/−1) at 2.22 eV.", "At a charge of −1, it has 1 Mo at 2.04 Å, 2 Er at 2.14 to 2.18 Å, 2 O at 2.49 Å and 1 F at 2.62 Å, where F had 2 Er at 2.19 to 2.26 Å, 1 F at 2.52 Å, 1 Mo at 2.59 Å and 2 O at 2.60 Å, and lies 0.3 Å off the site. At a charge of 0, with one unpaired electron and 70% of the atoms' spin on one O, it has 1 Mo at 2.18 Å, 2 Er at 2.22 to 2.34 Å, 2 O at 2.23 to 2.52 Å and 1 F at 2.58 Å, where F had 2 Er at 2.19 to 2.26 Å, 1 F at 2.52 Å, 1 Mo at 2.59 Å and 2 O at 2.60 Å, and lies 0.4 Å off the site. At a charge of +1, it has 2 O at 1.51 to 2.52 Å, 1 Mo at 2.16 Å, 1 Er at 2.26 Å and 1 F at 2.57 Å, where F had 2 Er at 2.19 to 2.26 Å, 1 F at 2.52 Å, 1 Mo at 2.59 Å and 2 O at 2.60 Å (of which 1 Er is now 2.62 Å away), and lies 0.8 Å off the site. At a charge of +2, with one unpaired electron and 91% of the atoms' spin on two O, it has 2 O at 1.36 to 2.68 Å, 1 Mo at 2.26 Å, 1 Er at 2.35 Å and 1 F at 2.45 Å, where F had 2 Er at 2.19 to 2.26 Å, 1 F at 2.52 Å, 1 Mo at 2.59 Å and 2 O at 2.60 Å (of which 1 Er is now 3.47 Å away), and lies 1.6 Å off the site, and one Mo atom has moved 0.8 Å off its site. At a charge of +3, it has 1 O at 1.30 Å, 1 Er at 2.24 Å and 1 F at 2.48 Å, where F had 2 Er at 2.19 to 2.26 Å, 1 F at 2.52 Å, 1 Mo at 2.59 Å and 2 O at 2.60 Å (of which 1 Er is now 3.79 Å away, 1 Mo is now 2.84 Å away and 1 O is now 2.97 Å away), and lies 1.8 Å off the site, and one Mo atom has moved 1.0 Å away from the defect's site.", "At a charge of +3, HSE06 leaves a force of 2.5 eV/Å, net of any in the perfect cell, on an atom, so that state might gain up to some tenths of an eV by relaxing.", "That near the valence-band top, and at so high a charge, (+3/+2) may not lie in the gap at all, given the error of the correction for the cell's size.", "In the study in r²SCAN, the last hole at a charge of +3 is bound hardly more deeply, if at all, than one that traps itself in the perfect crystal, which gains 0.66 eV with its self-interaction avoided. So it may belong or pass to the host, and that charge may not be stable. In such a compound of Mo, HSE06's gap may be too wide as well as too narrow, and the levels' depths err with it."], "on_the_method": {"known_error": "This sort of defect wasn't checked systematically, but donors' levels deeper than 0.1 eV were 0.3 eV from measured ones on average, and anion vacancies' 0.5 eV."}}, "run_times": {"this_property": ["Our DFT code, r²SCAN single point (28 atoms, 24 k-points): 15 s on 4 vCPUs (AMD EPYC).", "Our DFT code, HSE06 single point with band energies (28 atoms, 18 k-points, bands at 3 k-points): 3.5 min on 16 vCPUs (AMD EPYC).", "Our DFT code, r²SCAN single point with band energies (28 atoms, 48 k-points, bands at 4 k-points): 10 s on 16 vCPUs (AMD EPYC).", "Our DFT code, r²SCAN DFPT Γ-point phonons, permittivity and Born charges with their ground state (28 atoms, 24 k-points): 32 min on 16 vCPUs (Intel Xeon).", "pydefect, finite-size charge corrections, 21 runs: 2 to 3 s each on 4 vCPUs, summing to 44 s.", "Its runs, timed or not, include those on the perfect crystal, and the semilocal search for the defect's structures."]}}